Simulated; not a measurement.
{"material": "amorphous SiO₂/largely crystalline HfO₂ with an oxide layer of Ba", "family": "dipole layers between amorphous silica and largely crystalline hafnia", "design": {"dopant": "Ba", "codopant": null, "share": 50}, "added_cations_1e14_per_cm2": {"Ba": 7.26}, "method": "Learned potentials made this structure. NEP89 quenched the two films, and PET-MAD relaxed them, and then, with every mass set to 25 u, melted the middle of the stack at 5000 K, held it at 3200 K for 4.5 ps, cooled it to 1400 K in 9 ps and then to 100 K, and relaxed it. r²SCAN at 500 eV (PAW, Γ point, dipole correction) then relaxed it for up to 12 steps, towards 0.12 eV/Å. Atoms tagged 0 stayed where the potentials put them, and those tagged 2 moved as one body. The undoped stacks' and crystalline oxides' values were calculated beforehand in the DFT code, with the same PAW files. A threshold shift is the vacuum step of a blank, which is the same stack with a layer of HfO₂, less this stack's.", "check_against_measurements": "This method missed its check: for six elements, differences between mean shifts were 0.32 V off, where 0.25 was allowed and predicting no change gives 0.44. That supports a large change's direction, and not its size. The other quantities are unchecked. No measured shift was compared for Ba.", "limits": "There is no silicon channel, gate metal or fixed charge, and the layer was put at the interface by hand. The potentials have no explicit long-range electrostatics. PET-MAD's energies favour large dipoles more than r²SCAN's do, so it probably exaggerates differences between layers. The slab's free faces can set its gap. The melt's height is fixed by an assumed volume for each oxide, which the added thickness mostly repeats.", "note": "This is one small glass. Its step scatters from glass to glass by 0.6 to 1.2 V, depending on the layer, so only the mean of many is a prediction. A state's shares are as the DFT code divides it among the atoms, and another division would give other shares.", "zero_of_the_shifts": "The blank only adds HfO₂ to HfO₂, which should shift nothing, yet its vacuum step lies 0.26 ± 0.05 V from that of the stack with no layer, for an unknown cause. So the zero of these shifts is unsure by about that much, and those from the blank were mostly more negative than the measured ones.", "threshold_shift_of_all_cells_V": {"mean": -1.329, "standard_error": 0.079, "cells": 126, "mean_from_the_stack_with_no_layer": -1.066}, "r2SCAN": {"vacuum_step_hafnia_less_silica_eV": -0.556, "slab_gap_eV": 3.98, "highest_filled_state_shares": {"O": 0.96, "Si": 0.0, "Hf": 0.04, "Ba": 0.0}, "lowest_empty_state_shares": {"O": 0.49, "Si": 0.0, "Hf": 0.48, "Ba": 0.02}, "threshold_shift_V": -1.032, "largest_force_left_eV_per_angstrom": 0.059, "dopants": {"Ba": {"effective_coordination_number": 5.84, "oxygen_bond_angstrom": 2.706, "share_of_its_oxygens_on_Si": 0.56, "share_of_its_oxygens_on_Hf": 0.53}}, "Si_O_Si_bridges": 41, "oxygens_on_one_Si": 14, "O_O_bonds": 0}, "structure_from_the_learned_potentials": {"cell_angstrom": [10.5, 10.5, 30.0], "elements": "O Si O O Si O O O O O O O Si Si O O Si Si O O Si O O O O O O Si Si O Si Si O Si Si Si O Si O O O Si Si O O O O O Si Si O O Si Si O O O O O O Si O O O O Si O O O O Si O O O O Hf O O Hf O O O O O O O Hf O O O O O O Hf O O O O Hf O O O Hf Hf O O Hf Hf O O O O O O O O Hf O Hf O Hf Hf O Hf O Hf O Hf O Hf Hf O Hf O O Hf O Hf Hf O O Hf O Hf O O O O Ba Ba Ba Ba Ba O Ba O O Ba Ba O", "tags": "1110101000100111000001001001111110110001010111110001001000010100101100101222221122111122212121221122121111222111111212221222212121112121222112111111111111111111", "positions_angstrom": [[9.299, 7.484, 12.4], [2.152, 7.989, 12.251], [10.212, 1.583, 11.008], [10.174, 3.996, 5.447], [7.898, 1.985, 14.238], [6.128, 1.006, 5.925], [3.607, 1.937, 9.498], [4.032, 7.667, 8.548], [0.287, 7.834, 7.763], [8.171, 8.088, 8.112], [6.293, 1.898, 14.66], [9.475, 1.37, 5.838], [5.433, 10.312, 6.819], [2.997, 3.444, 9.477], [9.973, 8.571, 10.054], [6.317, 8.109, 12.531], [9.619, 8.668, 8.512], [2.504, 10.096, 7.08], [2.319, 4.42, 5.825], [2.261, 8.677, 6.278], [0.765, 8.012, 6.218], [6.845, 7.004, 10.15], [1.303, 0.606, 6.708], [10.314, 9.224, 5.607], [7.032, 5.502, 12.317], [5.412, 8.695, 6.501], [7.575, 3.194, 5.749], [3.339, 5.449, 12.047], [1.312, 9.323, 17.47], [3.728, 1.231, 12.157], [6.25, 6.755, 11.677], [8.735, 1.001, 11.308], [9.881, 4.149, 10.156], [4.936, 7.294, 7.244], [4.235, 0.998, 10.667], [0.435, 3.033, 10.772], [6.409, 2.52, 8.051], [6.594, 1.3, 9.112], [6.242, 6.45, 7.691], [1.434, 3.044, 9.499], [8.523, 5.543, 8.67], [9.884, 8.72, 11.641], [10.264, 0.127, 6.492], [8.031, 1.073, 9.846], [0.945, 3.42, 12.218], [2.637, 8.153, 10.716], [3.331, 4.291, 10.832], [2.695, 9.735, 18.125], [9.132, 2.937, 6.155], [0.816, 5.0, 6.079], [6.099, 10.469, 8.302], [0.853, 9.002, 12.306], [6.217, 2.586, 6.426], [9.75, 4.507, 8.544], [3.025, 8.344, 13.532], [9.269, 3.171, 7.759], [0.504, 5.069, 7.677], [4.152, 6.164, 6.367], [0.719, 6.55, 5.515], [4.635, 6.324, 11.541], [3.755, 4.588, 6.598], [4.411, 9.906, 10.338], [2.544, 9.824, 8.673], [3.454, 4.271, 8.162], [8.943, 10.027, 11.946], [7.463, 6.754, 8.684], [5.778, 1.568, 10.512], [7.942, 1.749, 12.551], [3.888, 0.28, 6.678], [4.923, 3.544, 6.099], [3.458, 8.829, 9.551], [9.679, 10.195, 7.954], [1.688, 0.377, 20.469], [2.828, 2.397, 22.533], [0.103, 2.389, 22.728], [4.233, 7.639, 23.023], [2.861, 0.64, 24.484], [8.112, 0.641, 24.485], [2.058, 2.938, 17.304], [5.983, 0.561, 17.168], [0.096, 5.886, 22.732], [8.106, 4.14, 24.499], [9.276, 4.141, 20.806], [5.731, 8.371, 15.845], [10.447, 9.706, 18.453], [4.474, 5.808, 18.582], [9.479, 4.136, 23.024], [2.856, 4.138, 24.494], [0.422, 0.634, 24.543], [0.336, 2.322, 16.426], [2.82, 5.883, 22.536], [9.655, 5.946, 18.724], [8.07, 5.883, 22.538], [8.55, 5.999, 20.373], [8.079, 2.399, 22.538], [0.103, 9.384, 22.724], [7.429, 7.613, 18.698], [4.204, 7.663, 20.91], [1.57, 2.388, 24.116], [8.109, 7.637, 24.489], [3.963, 2.516, 18.417], [5.668, 7.643, 24.553], [5.532, 7.06, 19.577], [5.206, 2.167, 16.497], [3.34, 2.188, 15.789], [6.662, 2.61, 19.917], [4.232, 4.14, 23.023], [6.821, 2.392, 24.12], [5.349, 9.388, 22.732], [1.488, 2.976, 19.256], [9.381, 0.598, 20.908], [4.192, 0.632, 20.832], [3.663, 4.816, 13.479], [3.988, 3.89, 20.762], [8.754, 0.851, 15.023], [0.418, 7.637, 24.548], [5.36, 3.907, 19.204], [5.672, 0.64, 24.546], [9.484, 7.635, 23.02], [5.665, 4.14, 24.552], [0.191, 9.526, 20.507], [4.238, 0.642, 23.02], [2.857, 7.636, 24.491], [6.816, 5.889, 24.124], [5.354, 2.392, 22.731], [9.653, 0.688, 16.887], [5.346, 5.891, 22.737], [3.321, 9.426, 20.1], [2.827, 9.387, 22.535], [2.873, 2.14, 20.41], [9.408, 7.621, 17.596], [8.917, 1.841, 18.351], [1.569, 9.384, 24.116], [0.858, 10.219, 16.188], [8.079, 9.387, 22.536], [8.514, 2.302, 20.281], [0.415, 4.135, 24.55], [9.489, 0.636, 23.018], [6.819, 9.388, 24.118], [0.993, 7.754, 17.212], [8.994, 6.694, 16.008], [1.565, 5.884, 24.12], [9.485, 7.73, 20.88], [6.418, 9.186, 17.423], [6.674, 5.407, 20.052], [8.427, 3.462, 14.466], [2.054, 4.785, 17.023], [6.095, 3.744, 17.254], [9.563, 5.132, 12.846], [3.37, 6.466, 15.67], [4.987, 9.81, 13.622], [8.102, 8.483, 14.368], [1.913, 5.722, 19.81], [5.026, 8.88, 18.856], [1.582, 1.49, 13.863], [1.655, 8.249, 20.185], [1.938, 6.338, 12.213], [8.816, 4.198, 16.88], [5.637, 3.467, 12.537], [8.427, 9.398, 16.904]]}, "structure_after_r2SCAN": {"cell_angstrom": [10.5, 10.5, 30.0], "elements": "O Si O O Si O O O O O O O Si Si O O Si Si O O Si O O O O O O Si Si O Si Si O Si Si Si O Si O O O Si Si O O O O O Si Si O O Si Si O O O O O O Si O O O O Si O O O O Si O O O O Hf O O Hf O O O O O O O Hf O O O O O O Hf O O O O Hf O O O Hf Hf O O Hf Hf O O O O O O O O Hf O Hf O Hf Hf O Hf O Hf O Hf O Hf Hf O Hf O O Hf O Hf Hf O O Hf O Hf O O O O Ba Ba Ba Ba Ba O Ba O O Ba Ba O", "tags": "1110101000100111000001001001111110110001010111110001001000010100101100101222221122111122212121221122121111222111111212221222212121112121222112111111111111111111", "positions_angstrom": [[9.277, 7.325, 12.106], [2.172, 7.865, 12.246], [10.293, 1.478, 10.862], [10.174, 3.996, 5.447], [8.009, 1.8, 14.06], [6.128, 1.006, 5.925], [3.649, 1.884, 9.432], [4.032, 7.667, 8.548], [0.287, 7.834, 7.763], [8.171, 8.088, 8.112], [6.423, 1.59, 14.457], [9.475, 1.37, 5.838], [5.433, 10.312, 6.819], [3.029, 3.386, 9.445], [10.133, 8.632, 9.998], [6.194, 8.201, 12.395], [9.619, 8.668, 8.512], [2.504, 10.096, 7.08], [2.319, 4.42, 5.825], [2.261, 8.677, 6.278], [0.765, 8.012, 6.218], [6.855, 6.961, 10.15], [1.303, 0.606, 6.708], [10.314, 9.224, 5.607], [7.006, 5.64, 12.482], [5.412, 8.695, 6.501], [7.575, 3.194, 5.749], [3.383, 5.36, 11.985], [1.608, 9.036, 17.123], [3.729, 1.187, 12.11], [6.211, 6.78, 11.656], [8.817, 0.905, 11.182], [9.891, 4.1, 10.136], [4.936, 7.294, 7.244], [4.267, 0.972, 10.634], [0.45, 2.972, 10.711], [6.409, 2.52, 8.051], [6.594, 1.3, 9.112], [6.242, 6.45, 7.691], [1.464, 3.013, 9.455], [8.523, 5.543, 8.67], [9.935, 8.631, 11.568], [10.264, 0.127, 6.492], [8.053, 1.018, 9.763], [0.931, 3.327, 12.175], [2.641, 8.178, 10.732], [3.388, 4.176, 10.816], [3.015, 9.374, 17.781], [9.132, 2.937, 6.155], [0.816, 5.0, 6.079], [6.099, 10.469, 8.302], [0.842, 8.838, 12.375], [6.217, 2.586, 6.426], [9.75, 4.507, 8.544], [3.057, 8.158, 13.525], [9.269, 3.171, 7.759], [0.504, 5.069, 7.677], [4.152, 6.164, 6.367], [0.719, 6.55, 5.515], [4.639, 6.266, 11.448], [3.755, 4.588, 6.598], [4.45, 9.888, 10.297], [2.544, 9.824, 8.673], [3.454, 4.271, 8.162], [9.0, 9.944, 11.866], [7.463, 6.754, 8.684], [5.803, 1.571, 10.515], [8.056, 1.702, 12.385], [3.888, 0.28, 6.678], [4.923, 3.544, 6.099], [3.46, 8.827, 9.55], [9.679, 10.195, 7.954], [2.034, -0.006, 20.16], [3.201, 2.021, 22.207], [0.476, 2.012, 22.402], [4.605, 7.262, 22.697], [3.234, 0.264, 24.158], [8.485, 0.264, 24.158], [2.3, 2.617, 17.04], [6.355, 0.305, 16.963], [0.469, 5.509, 22.406], [8.479, 3.763, 24.173], [9.638, 3.795, 20.459], [5.93, 8.142, 15.683], [10.759, 9.367, 18.124], [4.789, 5.5, 18.284], [9.852, 3.759, 22.697], [3.229, 3.761, 24.168], [0.795, 0.258, 24.217], [0.56, 2.08, 16.153], [3.193, 5.507, 22.21], [9.973, 5.655, 18.375], [8.443, 5.507, 22.212], [8.904, 5.658, 20.047], [8.452, 2.023, 22.212], [0.476, 9.007, 22.398], [7.759, 7.329, 18.372], [4.547, 7.296, 20.597], [1.943, 2.012, 23.79], [8.482, 7.26, 24.163], [4.261, 2.17, 18.157], [6.041, 7.267, 24.227], [5.873, 6.74, 19.255], [5.403, 1.84, 16.326], [3.557, 1.819, 15.541], [7.024, 2.338, 19.6], [4.605, 3.763, 22.697], [7.194, 2.015, 23.794], [5.722, 9.012, 22.405], [1.778, 2.587, 18.996], [9.731, 0.23, 20.584], [4.541, 0.262, 20.505], [3.732, 4.748, 13.417], [4.319, 3.538, 20.46], [8.964, 0.704, 14.779], [0.791, 7.26, 24.222], [5.682, 3.607, 18.925], [6.045, 0.263, 24.22], [9.857, 7.258, 22.694], [6.038, 3.763, 24.226], [0.518, 9.155, 20.174], [4.611, 0.265, 22.693], [3.23, 7.26, 24.164], [7.189, 5.512, 23.797], [5.726, 2.016, 22.404], [9.918, 0.383, 16.585], [5.719, 5.515, 22.411], [3.643, 9.056, 19.794], [3.2, 9.01, 22.209], [3.218, 1.761, 20.098], [9.722, 7.283, 17.195], [9.228, 1.477, 18.082], [1.942, 9.008, 23.789], [1.164, 10.007, 15.892], [8.452, 9.01, 22.21], [8.858, 1.95, 20.009], [0.788, 3.759, 24.223], [9.862, 0.259, 22.692], [7.192, 9.012, 23.791], [1.275, 7.485, 16.765], [9.263, 6.332, 15.633], [1.938, 5.507, 23.794], [9.852, 7.358, 20.567], [6.749, 8.925, 17.207], [7.02, 5.091, 19.7], [8.402, 3.312, 14.343], [2.346, 4.467, 16.844], [6.322, 3.444, 16.961], [9.664, 5.068, 12.932], [3.641, 6.293, 15.602], [4.887, 9.792, 13.693], [8.059, 8.172, 14.109], [2.229, 5.342, 19.58], [5.349, 8.574, 18.595], [1.568, 1.28, 13.662], [1.984, 7.877, 19.822], [1.966, 6.223, 12.099], [9.014, 3.849, 16.717], [5.763, 3.454, 12.566], [8.741, 9.072, 16.548]]}, "run_times": ["melt and quench of 2 cells with the learned potential PET-MAD, 64 runs (160 atoms): 2,282 to 7,462 s each on 4 vCPUs (AMD EPYC, Intel Xeon).", "r²SCAN relaxation, 126 runs (160 atoms): 100 to 864 s each on 16 vCPUs (AMD EPYC, Intel Xeon).", "HSE06 single point, 4 runs (160 atoms): 441 to 710 s each on 16 vCPUs (AMD EPYC, Intel Xeon)."]}